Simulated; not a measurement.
{"film": "CuAl", "face": "η₂-CuAl(001)", "precursor": "Cu(hfac)(vtms)", "co_reactants": ["Al(CH3)3"], "abbreviations": {"vtms": "vinyltrimethylsilane, SiC5H12", "Hhfac": "hexafluoroacetylacetone (enol), C5H2O2F6", "hfac": "hexafluoroacetylacetonate, C5HO2F6"}, "about": "A calculated cycle of thermal atomic layer deposition (ALD), in growth on one face of the film itself, so it says nothing of nucleation on another material. Its values are calculated, and use a measurement only where they say so. The precursor and the process may never have been tried, and volatility wasn't calculated. * marks an adsorbed species, (g) a gas and (s) a solid. Formulas show which atoms are joined, and no multiple bonds.", "caveat": "In rev-vdW-DF2's tests of this slab with Cl, CO and an adatom, a finer k-mesh than the energies' moved an energy of adsorption by up to 0.02 eV (1.6%), a wider cell (where the site was the same) by 0.01 eV (1.1%), and more held layers by 0.05 eV (3.6%), where the percentages are of those energies' mean size. The film is taken to be this form of the crystal, though it may grow in another, or be amorphous.", "series": ["Thermal ALD on η₂-CuAl(001) with Al(CH3)3, in which the metal's precursor changes", "Thermal ALD on η₂-CuAl(001) from Cu(hfac)(vtms), in which the co-reactant changes", "Thermal ALD from Cu(hfac)(vtms) and Al(CH3)3, in which the film or its face changes"], "conditions": "Cu(hfac)(vtms) at 10 Pa for 2 s, then Al(CH3)3 at 100 Pa for 10 s, each followed by 5 s in vacuum. Single Al(CH3)3 units are in equilibrium with larger molecules, which are taken to land as such units with no barrier.", "method": {"slab": "The slab was cut from the crystal at rev-vdW-DF2's lattice (a = 12.064, b = 4.085, c = 6.914 Å), and is 11.3 Å thick, with its lowest 70% of atoms held and Al and Cu outermost. That cell is monoclinic, with β = 124.9°. In rev-vdW-DF2 it had the lowest surface energy of 43 endings of 6 low-index faces that aren't polar, each in its smallest cell, at chemical potentials midway between those of the film's equilibria with its two neighbouring solids.", "dft": "Plane-wave PAW DFT in our DFT code. Each adsorbed fragment and each step was calculated alone on a slab about 11 to 14 Å wide. Learned potentials proposed poses and paths, and rev-vdW-DF2 gave the structures and the adsorbates' harmonic vibrations. r²SCAN+rVV10, optB88-vdW and RPBE are single points on those. optB88-vdW is close kin to rev-vdW-DF2, so their agreement shows little. RPBE has no dispersion, and can leave a molecule unbound on those structures, which acts as a false barrier to its landing, so its kinetics means little for bulky precursors.", "network": "The steps were listed by rule: the loss of each ligand, the scissions of small fragments, chosen transfers of H and of ligands, and the ways to volatile products. A step outside that list may be faster. A metal complex or silane that any of our cycles doses is taken only in the pose in which it lands, even where a step makes it on the face. Some have a form that is lower by 0.2 to about 2 eV, so such a step can be far too slow. A larger ligand breaks down only by the one or two routes that a rough search with the learned potential PET-MAD found easiest, and takes H in one order. That choice matters: for one Ru precursor, adding other cycles' carbon fragments cut the growth 7 to 600 times, and the precursor's own deposition thousands of times. The co-reactant by itself runs on all this cycle's steps, which depend on the precursor's ligands, so its own deposit, and whether growth counts as self-limited, can differ greatly between cycles on one face.", "rates": "Harmonic transition-state theory, on the adsorbates' own modes less a saddle's lowest, with those under 50 cm⁻¹ raised to that, and ideal gases with their full entropy. There's no tunnelling, and equivalent paths count once. Diffusion and a molecule's landing in its adsorbed state are assumed to have no barrier. An atom joins or leaves a solid, with no barrier, as a bare adatom. On a flat face a lone one usually lies well above the solid, so the last ligand may leave more easily at a real step or island. A metal atom can also do so with one of the face's O, as at a kink, and in a further run with one halogen. Either can give etching, which may or may not be real. Where DFT's layers of a compound film's own elements, or of Al or Zn, gather into islands, atoms also pass straight between those and the solids, which can speed etching as well as growth, though a step's values are a lone adatom's. Other atoms first have to leave theirs.", "simulation": "Our own mean-field rate equations, with 15 sites a nm² and nothing fitted to measurements, ran from the clean face for up to 100 cycles. Residues can go on building up for thousands, so even a growth that isn't marked as still changing may later fall, or stop. By-products never return, one with a metal, Si or B but no C or H leaves no faster than its vapour pressure in that functional allows (where it isn't also a reactant, and the calculated solids and 100 Pa of O2 can make it up; RPBE's is often many powers of ten above the others', and can give false etching), and the face keeps its structure. In a cycle, residues stay on top and block the face, and a solid that their chemical potentials favour is only noted. The precursor was also run by itself, on the steps that all its cycles on this face share, and once more with its metal's carbides, nitrides, oxides and phosphides free to grow and one atomic layer of the film within reach. Any carbon of its own can also become graphite, with no barrier, in a third such run, and in no other. In those three its own O, and its N except on a nitride, are crowded as its other fragments are. No other solid has a surface of its own, so the model can miss the growth of an oxide that ends a real window. The cycles ended sooner only where they repeated exactly, or were very slow to integrate. Any others are marked as still changing if their deposit varied by over 5% plus 0.005 atoms a nm² in the last 30, unless they swing. A swing's mean can depend on the time steps. The metal and each calculated compound of the film's two elements can grow, with no barrier to nucleation or to mixing, though a bare metal atom reaches a compound only through its pure solid, and one atomic layer of the earlier film can react in each cycle, or in the whole of a reactant's run by itself. Many windows rest on that depth. Bare foreign adatoms that are under 1e-20 a site name no solid, unless the face also holds islands of them, or bare carbon chains.", "crowding": "A fragment's binding weakens as in DFT's layers of it, or of one with the same two or more atoms other than H, and steeply beyond the densest, which a small cell can make too sharp for a large ligand. Any other, and NH3, is raised by the layer's spreading pressure times its van der Waals footprint, and if it's volatile by at most its binding. Any attraction in DFT's layers is left out, unless single atoms gather into islands. A gas with a calculated vapour pressure counts as volatile above 1e-4 Pa, a sharp switch that can itself start or stop the growth. Only this cycle's own layers lend their curves, so another cycle on this face may crowd the same fragment differently. A molecule that may lie on top of the layer takes almost no room, so one that evaporates slowly can pile up past a layer. A metal complex's saddle is raised as its reactants are, and any other by the mean of its two sides. There are no hydrogen bonds between unlike species, so NH3 and H2O are hindered too much. In 5678 of our rev-vdW-DF2 calculations of a fragment or a saddle in a layer of another, made after this rule was chosen, the mean rise was 0.52 eV, and 0.80 eV by this rule, whose mean error was 0.50 eV (77% of the rises' mean size). 40% of those layers were of O, CO, Cl or F, and 75% on pure metals. A full layer can jam, since a step's products need their whole size in it, which can give a false lack of growth. Growth can be very sensitive to those sizes: making one residue 7% smaller cut one cycle's a hundredfold, and giving fragments that differ only in H their own sizes, in place of one, moved some onsets by over 200 K, in several functionals alike. The model also assumes that H crowds only H, that bare metal atoms crowd only each other, that a co-reactant's own O, N, halogen, Si, B, Al or Zn species crowd only each other (but for O beside a halide or oxide precursor), and that all the rest crowd each other. In DFT's layers those groups do crowd each other. The assumption stands in for a real layer's defects and for reactions on top of it, so the groups' amounts can add up to more than a real face holds. One further run has a single group. Where a layer was calculated in two cells, and its lone fragment binds more strongly in the wider one than in the narrower, that gain is left out, as is any smaller repulsion."}, "checks_against_measurements": ["This model missed our pass mark against published processes (70% of each outcome right, and temperatures within 50 K, better than guessing their median and 75% in order). So did an earlier version, whose cases guided its changes. It ran at its own doses, on flat faces, and is fitted to no case, but wasn't built blind to any. Growth counted, self-limited or not, at any temperature that the paper tried, unless one foreign solid stayed favoured. The figures are rev-vdW-DF2's. Its new cases are too few for a pass. Of 6 processes that grew the metal, it grew it in 3, but all of those are just old cases with one more dose. In 6 that grew an oxide or a nitride, it grew no metal, but nothing else either. For 7 precursors, its temperatures of decomposition were a mean 219 K from the published ones (42% of the absolute temperature; +162 K with its sign), or 120 K (23%; +40 K) if their carbon can become graphite, against 85 K for guessing their median. Many of the published ones are only upper bounds, and one is disputed. On the old cases, which are no test of the changes, it grew the metal in 19 of the 24 that did (RPBE in 4, and rev-vdW-DF2 in 2 if every adsorbate crowds every other), and wrongly in 3 of the 11 that didn't. It was off by 78 K (16%; +58 K) in 18 lowest reported temperatures of growth, against 47 K for guessing, and by 267 K (50%; +255 K) in 8 of decomposition, or 126 K (24%; +37 K) with graphite, against 86 K. Temperatures outside 50 to 650 °C count as those ends, and without graphite 9 of the 15 precursors didn't decompose below 650 °C. Most of the processes that grew the metal burn the ligands of Ru, Rh or Ir, and none confirms the model's growth from a chloride, or of a silicide or an aluminide.", "The model also missed our pass mark on published processes for Co, Cu, Ni, Pt, W and four nitrides, with no silicide or aluminide among them. They were listed beforehand, but the model was then changed after runs on closely related cycles, and a few weren't calculated. In rev-vdW-DF2 it grew the metal in 13 of 15 that did (7 if every adsorbate crowds every other, and 4 in RPBE), though two of those were only a Cu precursor's own decomposition. The count stayed at 13 until more of nitrogen's steps were added, which made it 14, but that came after these results had been seen, so the gain is no test. It grew the metal in just 2 of 12 more that had been set aside as poorer tests. It grew a conducting nitride in 2 of 10 that did, and only from 450 °C. Of 28 that gave an oxide, another nitride or nothing, it wrongly grew the conductor in 11 (4 with that crowding), and nothing in 14. With O₂ or O₃ as the only co-reactant, all 12 processes of Co, Cu, Ni and W really gave oxides, but it gave the metal in 7. It was off by a mean 122 K (23% of the absolute temperature; +89 K with its sign) in 11 lowest reported temperatures of growth, most of all on the nitrides, against 79 K for guessing their median. In 11 temperatures of decomposition, many only bounds and none on Cu or Ni, it was off by 264 K (51%; +264 K), or 135 K (26%; +84 K) with graphite, against 66 K. Those figures count as 650 °C the 2 that didn't grow below that, and the 7 that didn't decompose (1 with graphite).", "Against the tabulated enthalpies of 26 whole reactions of 12 precursors (halides, carbonyls and RuO₄), for each molecule of precursor, the mean absolute error was 1.57 eV (47% of the mean size) in rev-vdW-DF2, 1.59 (47%) in r²SCAN+rVV10, 1.94 (57%) in optB88-vdW and 1.76 (52%) in RPBE. Every one was too far uphill in every method, so the methods' spread doesn't show this error. VASP repeated three of them in all but RPBE, and was a further 0.05 to 0.36 eV uphill (2% to 13% of the error). In rev-vdW-DF2, 93 differences between them of over 0.3 eV (5.1 on average) were 15% off, and 95% had the right sign. So rev-vdW-DF2 missed our pass mark (0.5 eV and 15%). For 3 that burn two precursors' ligands, the mean absolute error was 5.53 eV (8.9% of the mean size) in rev-vdW-DF2, 4.46 (7.1%) in r²SCAN+rVV10, 5.67 (9.1%) in optB88-vdW and 4.88 (7.8%) in RPBE. So rev-vdW-DF2 missed our pass mark (the same).", "Against 15 barriers of small molecules on Ru, Rh, Ir and NiAl, derived from measurements (three are those of functionals that match molecular beams, one of them RPBE), the mean absolute error was 0.41 eV (46% of the mean size) in rev-vdW-DF2, 0.50 (55%) in r²SCAN+rVV10, 0.35 (39%) in optB88-vdW and 0.16 (18%) in RPBE. On average rev-vdW-DF2 put the 7 from the gas 0.56 eV (77%) too low, the 5 splittings on the surface 0.29 eV (31%) too low and the 3 recombinations 0.28 eV (22%) too high. In rev-vdW-DF2, 29 differences between them of over 0.2 eV (0.87 on average) were 58% off, and 86% had the right sign. So rev-vdW-DF2 missed our pass mark (0.2 eV and 25%, with differences under 50% off and 85% right in sign). RPBE met it. Trends between faces are barely tested. No measured case had a halogen, a precursor or a large ligand, or was on Mo or a silicide.", "Against 9 binding energies of H, O and small molecules on Ru, Rh and Ir, derived from measurements, the mean absolute error was 0.33 eV (29% of the mean size) in rev-vdW-DF2, 0.49 (43%) in r²SCAN+rVV10, 0.33 (29%) in optB88-vdW and 0.29 (25%) in RPBE. In rev-vdW-DF2, all of them were too strong. RPBE's error is mostly that of NH₃ and two alkanes, which it binds too weakly or not at all. In rev-vdW-DF2, 7 differences between them of over 0.2 eV (0.61 on average) were 25% off, and 100% had the right sign. So rev-vdW-DF2 missed our pass mark (0.2 eV and 25%, with differences under 50% off and 85% right in sign). Trends between faces are barely tested. No measured case had a halogen, a precursor or a large ligand, or was on Mo or a compound."], "this_network": {"fragments": 86, "steps": {"with a saddle": 113, "with no saddle on their lowest proposed path": 2, "with an estimated top": 2, "dropped, since a fragment of theirs falls apart by itself": 1}, "layers": 17}, "how_steps_are_given": "Each functional's list is the reaction energy and the barrier (electronic, in eV), and log10 of the rate constant per second at 200, 300 and 400 °C. All are for the bare face, and count from reactants that lie apart, so crowding changes them. A rate is the constant times each reactant's coverage, and a landing's is for one site at its dose's pressure. The bonds and the prefactor are rev-vdW-DF2's, and the prefactor goes with the electronic barrier at 300 °C. The lists of fastest steps rank only scissions, chosen transfers and desorption, and not additions or most other reverse steps, which may be faster.", "cycle": {"simulation": "rev-vdW-DF2's at 400 °C", "outcome": "the cycles deposit an excess of the co-reactant's metal, with solid C favoured; the co-reactant by itself, from the clean face, goes on depositing its own metal", "route": "A closed route for one unit of film, which doesn't run at any useful rate. It's pieced together from the commonest steps in any of that simulation's cycles, with a preference for taking up a co-reactant and for ordinary by-products.", "net": {"reaction": "Cu(hfac)(vtms)(g) + 2 Al(CH3)3(g) → CuAl(s) + Al(hfac)(CH3)2(g) + vtms(g) + 1/2 CH3CCH(g) + 5/2 CH4(g)", "electronic energy, and free energy at 200, 300 and 400 °C with each gas at 1 bar, in eV": {"rev-vdW-DF2": [-2.66, -3.57, -3.75, -3.93], "r²SCAN+rVV10": [-2.77, -3.67, -3.86, -4.04], "optB88-vdW": [-2.51, -3.42, -3.6, -3.78], "RPBE": [-2.55, -3.45, -3.64, -3.82]}, "agreement": "The functionals agree on the sign at 300 °C, where they differ by up to 0.26 eV, or 7% of its mean size.", "by_other_methods": {"about": "Enthalpy at 298 K, partly from measurement. The gases and the solid's free atoms are in each method, in Gaussians, with rev-vdW-DF2's vibrations. The atoms condense by their elements' measured enthalpies of sublimation (CRC Handbook, 2000), and a compound forms from its elements in rev-vdW-DF2. It has no spin–orbit coupling, whose lowering of a heavy atom would put deposition further downhill. No rate or simulation uses it. Against the tabulated enthalpies of 12 reductions of gaseous halides and oxides by H₂, the mean absolute error was 0.46 eV (20% of the mean size) in ωB97M-V, 0.55 (23%) in ωB97M(2) and 0.35 (15%) in CCSD(T). So ωB97M-V missed our pass mark (0.5 eV and 15%). On the 26 reactions by which the slabs' methods were checked, the mean absolute error was 0.72 eV (21% of the mean size) in ωB97M-V, 0.85 (25%) in ωB97M(2) and 0.32 (9.4%) in CCSD(T). On the 3 that burn ligands, the mean absolute error was 1.68 eV (2.7% of the mean size) in ωB97M-V, 1.68 (2.7%) in ωB97M(2) and 0.32 (2.1%) in CCSD(T) (on the 1 that gave a value). No scored case had Rh or Ir.", "enthalpy_at_25_°C_eV": {"CCSD(T)": -2.29, "ωB97M-V": -2.54, "ωB97M(2)": -2.23}}}, "doses": [{"dose": "Cu(hfac)(vtms)", "sum": "Al(s) + Cu(hfac)(vtms)(g) + Al* → CuAl(s) + Al(hfac)* + vtms(g)", "steps": [{"step": "Cu(hfac)(vtms)(g) → Cu(hfac)(vtms)*", "rev-vdW-DF2": [-3.68, 0.0, 3.6, 3.6, 3.5], "r²SCAN+rVV10": [-3.98, 0.0, 3.6, 3.6, 3.5], "optB88-vdW": [-4.07, 0.0, 3.6, 3.6, 3.5], "RPBE": [-1.26, 0.0, 3.6, 3.6, 3.5]}, {"step": "Cu(hfac)(vtms)* → Cu(vtms)* + hfac*, with no saddle by assumption", "note": "Many starts of Cu(hfac)(vtms)* fell apart as they relaxed on the learned potential PET-MAD, so the simulation lets it split and rejoin with no saddle, beside any path that has one. DFT didn't test that.", "reaction_energy_eV": {"rev-vdW-DF2": -0.39, "r²SCAN+rVV10": -0.29, "optB88-vdW": -0.34, "RPBE": -0.62}}, {"step": "Cu(vtms)* → Cu* + vtms*", "note": "Its top is the highest of several saddles.", "rev-vdW-DF2": [-0.12, 0.42, 7.9, 8.6, 9.2], "r²SCAN+rVV10": [0.25, 0.52, 6.8, 7.8, 8.4], "optB88-vdW": [-0.27, 0.36, 8.5, 9.1, 9.6], "RPBE": [-0.1, 0.52, 6.8, 7.7, 8.4], "bonds_at_the_saddle": "Cu–C 2.12 Å", "log10_prefactor": 12.3}, {"step": "vtms* → vtms(g)", "rev-vdW-DF2": [1.67, 1.67, 0.7, 3.7, 5.8], "r²SCAN+rVV10": [1.67, 1.67, 0.7, 3.7, 5.8], "optB88-vdW": [1.82, 1.82, -0.9, 2.4, 4.7], "RPBE": [0.66, 0.66, 11.4, 12.5, 13.1], "log10_prefactor": 18.4}, {"step": "Al(s) → Al*", "reaction_energy_eV": {"rev-vdW-DF2": 0.15, "r²SCAN+rVV10": 0.38, "optB88-vdW": 0.03, "RPBE": 0.23}}, {"step": "Al* + hfac* → Al(hfac)*", "rev-vdW-DF2": [-0.4, 2.2, 4.1, 5.4], "r²SCAN+rVV10": [-0.58, 1.03, 2.1, 4.0, 5.3], "optB88-vdW": [-0.32, 1.1, 3.4, 4.8], "RPBE": [-0.17, 1.23, 0.0, 2.2, 3.8], "bonds_at_the_saddle": "Al–O 3.64 Å", "log10_prefactor": 13.1}, {"step": "Cu* → Cu(s)", "reaction_energy_eV": {"rev-vdW-DF2": -0.56, "r²SCAN+rVV10": -0.84, "optB88-vdW": -0.5, "RPBE": -0.47}}, {"step": "3 Cu(s) + Al* → Cu3Al(s)", "times": "1/3", "reaction_energy_eV": {"rev-vdW-DF2": -0.91, "r²SCAN+rVV10": -1.19, "optB88-vdW": -0.76, "RPBE": -0.98}}, {"step": "1/2 Cu3Al(s) + Al* → 3/2 CuAl(s)", "times": "2/3", "reaction_energy_eV": {"rev-vdW-DF2": -0.44, "r²SCAN+rVV10": -0.68, "optB88-vdW": -0.34, "RPBE": -0.49}}]}, {"dose": "Al(CH3)3", "sum": "Al(hfac)* + 2 Al(CH3)3(g) → Al(s) + Al(hfac)(CH3)2(g) + Al* + 1/2 CH3CCH(g) + 5/2 CH4(g)", "steps": [{"step": "Al(CH3)3(g) → Al(CH3)3*", "times": "2", "rev-vdW-DF2": [-1.25, 0.0, 5.0, 4.9, 4.9], "r²SCAN+rVV10": [-1.51, 0.0, 5.0, 4.9, 4.9], "optB88-vdW": [-1.26, 0.0, 5.0, 4.9, 4.9], "RPBE": [-0.37, 0.0, 2.8, 2.4, 2.1]}, {"step": "Al(CH3)3* → Al(CH3)2* + CH3*", "times": "2", "rev-vdW-DF2": [-0.28, 0.05, 12.3, 12.4, 12.4], "r²SCAN+rVV10": [-0.12, 0.11, 11.6, 11.9, 12.0], "optB88-vdW": [-0.32, 0.03, 12.5, 12.6, 12.6], "RPBE": [-0.28, 0.04, 12.4, 12.5, 12.6], "bonds_at_the_saddle": "Al–C 2.78 Å", "log10_prefactor": 12.8}, {"step": "Al(CH3)2* → Al(CH3)* + CH3*", "times": "2", "rev-vdW-DF2": [-0.18, 0.36, 9.6, 10.2, 10.7], "r²SCAN+rVV10": [0.06, 0.47, 8.4, 9.3, 9.9], "optB88-vdW": [-0.29, 0.32, 10.1, 10.7, 11.1], "RPBE": [-0.4, 0.3, 10.3, 10.8, 11.3], "bonds_at_the_saddle": "Al–C 3.56 Å", "log10_prefactor": 13.5}, {"step": "Al(hfac)* + CH3* → Al(hfac)(CH3)*", "rev-vdW-DF2": [-0.64, 0.62, 5.7, 6.8, 7.6], "r²SCAN+rVV10": [-0.86, 0.52, 6.7, 7.7, 8.4], "optB88-vdW": [-0.64, 0.64, 5.5, 6.6, 7.5], "RPBE": [-0.68, 0.42, 7.8, 8.6, 9.1], "bonds_at_the_saddle": "Al–C 2.78 Å", "log10_prefactor": 12.3}, {"step": "Al(hfac)(CH3)* + CH3* → Al(hfac)(CH3)2*", "rev-vdW-DF2": [0.59, 1.17, -0.4, 1.8, 3.3], "r²SCAN+rVV10": [0.55, 1.14, 0.0, 2.1, 3.5], "optB88-vdW": [0.59, 1.19, -0.6, 1.6, 3.1], "RPBE": [0.76, 1.33, -2.1, 0.4, 2.1], "bonds_at_the_saddle": "Al–C 2.48 Å", "log10_prefactor": 12.1}, {"step": "Al(hfac)(CH3)2* → Al(hfac)(CH3)2(g)", "rev-vdW-DF2": [2.78, 2.78, -9.0, -3.9, -0.4], "r²SCAN+rVV10": [3.05, 3.05, -11.9, -6.3, -2.4], "optB88-vdW": [3.06, 3.06, -12.1, -6.4, -2.5], "RPBE": [0.69, 0.69, 13.0, 13.1, 13.1], "log10_prefactor": 20.5}, {"step": "CH3* → CH2* + H*", "times": "3/2", "rev-vdW-DF2": [0.47, 1.75, -4.9, -2.0, 0.1], "r²SCAN+rVV10": [0.65, 1.89, -6.4, -3.1, -0.9], "optB88-vdW": [0.37, 1.79, -5.3, -2.3, -0.1], "RPBE": [0.61, 1.88, -6.2, -3.0, -0.8], "bonds_at_the_saddle": "C–H 1.62 Å", "log10_prefactor": 13.5}, {"step": "CH2* → CH* + H*", "times": "3/2", "rev-vdW-DF2": [0.48, 1.59, -2.5, 0.2, 2.2], "r²SCAN+rVV10": [0.37, 1.44, -0.9, 1.6, 3.3], "optB88-vdW": [0.49, 1.7, -3.6, -0.7], "RPBE": [0.56, 1.73, -4.0, -1.0, 1.2], "bonds_at_the_saddle": "C–H 1.79 Å", "log10_prefactor": 14.2}, {"step": "CH* → C* + H*", "times": "1/2", "rev-vdW-DF2": [0.83, 1.92, -5.7, -2.4, 0.0], "r²SCAN+rVV10": [1.11, 2.23, -9.0, -5.0, -2.3], "optB88-vdW": [0.73, 1.89, -5.4, -2.1, 0.2], "RPBE": [0.84, 1.97, -6.2, -2.8, -0.3], "bonds_at_the_saddle": "C–H 1.81 Å", "log10_prefactor": 14.5}, {"step": "CH* + C* → CHC*", "times": "1/2", "rev-vdW-DF2": [-0.18, 1.57, -3.6, -0.7], "r²SCAN+rVV10": [-0.22, 1.63, -4.2, -1.2, 1.0], "optB88-vdW": [-0.17, 1.63, -4.2, -1.1, 1.0], "RPBE": [-0.3, 1.63, -4.2, -1.2, 0.9], "bonds_at_the_saddle": "C–C 2.07 Å", "log10_prefactor": 13.1}, {"step": "CHC* → C2* + H*", "times": "1/2", "rev-vdW-DF2": [0.29, 0.88, 4.1, 5.5, 6.5], "r²SCAN+rVV10": [0.19, 0.87, 4.2, 5.6, 6.6], "optB88-vdW": [0.25, 0.91, 3.8, 5.3, 6.3], "RPBE": [0.43, 1.13, 3.3, 4.6], "bonds_at_the_saddle": "C–H 1.77 Å", "log10_prefactor": 13.3}, {"step": "C2* + CH* → CHCC*", "times": "1/2", "rev-vdW-DF2": [-0.53, -1.8, 0.7, 2.5], "r²SCAN+rVV10": [-0.31, 1.68, -4.8, -1.7, 0.4], "optB88-vdW": [-0.52, 1.42, -2.1, 0.5, 2.3], "RPBE": [-0.58, 1.53, -3.3, -0.5, 1.5], "bonds_at_the_saddle": "C–C 1.93 Å", "log10_prefactor": 13.0}, {"step": "CHCC* + H* → CH2CC*", "times": "1/2", "rev-vdW-DF2": [-0.56, 0.68, 6.1, 7.3, 8.1], "r²SCAN+rVV10": [-0.63, 0.71, 5.7, 7.0, 7.9], "optB88-vdW": [-0.45, 0.74, 5.4, 6.7, 7.6], "RPBE": [-0.51, 0.66, 6.3, 7.5, 8.3], "bonds_at_the_saddle": "C–H 1.72 Å", "log10_prefactor": 13.2}, {"step": "CH2CC* + H* → CH3CC*", "times": "1/2", "rev-vdW-DF2": [-0.06, 1.26, -0.5, 1.8, 3.5], "r²SCAN+rVV10": [-0.13, 1.23, -0.2, 2.1, 3.7], "optB88-vdW": [-0.03, 1.38, -1.7, 0.8, 2.6], "RPBE": [-0.42, 1.34, -1.3, 1.2, 2.9], "bonds_at_the_saddle": "C–H 1.68 Å", "log10_prefactor": 12.9}, {"step": "CH3CC* + H* → CH3CCH*", "times": "1/2", "rev-vdW-DF2": [-0.78, 0.79, 3.9, 5.3, 6.3], "r²SCAN+rVV10": [-0.76, 0.82, 3.6, 5.0, 6.1], "optB88-vdW": [-0.75, 0.9, 2.7, 4.3, 5.4], "RPBE": [-0.77, 1.06, 1.0, 2.9, 4.2], "bonds_at_the_saddle": "C–H 1.83 Å", "log10_prefactor": 12.2}, {"step": "CH3CCH* → CH3CCH(g)", "times": "1/2", "rev-vdW-DF2": [1.94, 1.94, -3.0, 0.5, 2.9], "r²SCAN+rVV10": [1.94, 1.94, -2.9, 0.5, 2.9], "optB88-vdW": [2.07, 2.07, -4.3, -0.6, 1.9], "RPBE": [1.35, 1.35, 3.3, 5.7, 7.3], "log10_prefactor": 17.6}, {"step": "Al(CH3)* + H* → Al* + CH4*", "times": "5/2", "rev-vdW-DF2": [-0.07, 1.37, -1.8, 0.8, 2.5], "r²SCAN+rVV10": [-0.1, 1.28, -0.8, 1.6, 3.2], "optB88-vdW": [0.01, 1.5, -3.2, -0.4, 1.5], "RPBE": [-0.09, 1.44, -2.5, 0.1, 2.0], "bonds_at_the_saddle": "Al–C 2.23 Å, C–H 1.50 Å", "log10_prefactor": 12.8}, {"step": "Al* + CH3* → Al(CH3)*", "times": "1/2", "rev-vdW-DF2": [0.15, 0.54, 6.8, 7.8, 8.5], "r²SCAN+rVV10": [0.12, 0.55, 6.6, 7.7, 8.4], "optB88-vdW": [0.17, 0.56, 6.5, 7.6, 8.3], "RPBE": [-0.01, 0.62, 5.9, 7.0, 7.8], "bonds_at_the_saddle": "Al–C 3.16 Å", "log10_prefactor": 12.5}, {"step": "CH4* → CH4(g)", "times": "5/2", "rev-vdW-DF2": [0.13, 0.13, 11.1, 11.2, 11.2], "r²SCAN+rVV10": [0.14, 0.14, 11.0, 11.1, 11.1], "optB88-vdW": [0.17, 0.17, 10.8, 10.9, 10.9], "RPBE": [-0.05, 0.0, 13.0, 12.8, 12.6], "log10_prefactor": 12.3}, {"step": "Al* → Al(s)", "reaction_energy_eV": {"rev-vdW-DF2": -0.15, "r²SCAN+rVV10": -0.38, "optB88-vdW": -0.03, "RPBE": -0.23}}]}]}, "competing_reactions": {"fastest_steps_of_each_reactant_and_ligand": {"Cu(hfac)(vtms)*": [{"step": "Cu(hfac)(vtms)* → Cu(vtms)* + hfac*, with no saddle by assumption", "values": "as above"}, {"step": "Cu(hfac)(vtms)* → Cu(vtms)* + hfac*", "rev-vdW-DF2": [-0.39, 0.3, 9.3, 9.9, 10.3], "r²SCAN+rVV10": [-0.29, 0.47, 7.6, 8.4, 9.1], "optB88-vdW": [-0.34, 0.26, 9.8, 10.3, 10.6], "RPBE": [-0.62, 0.04, 12.2, 12.2, 12.3], "bonds_at_the_saddle": "Cu–O 3.20 Å", "log10_prefactor": 12.6}, {"step": "Cu(hfac)(vtms)* → Cu(hfac)* + vtms*", "note": "Its top isn't a converged saddle, but is held where a learned potential's was.", "rev-vdW-DF2": [-0.63, 0.61, 6.9, 8.0, 8.8], "r²SCAN+rVV10": [-0.49, 0.68, 6.2, 7.5, 8.3], "optB88-vdW": [-0.65, 0.6, 7.0, 8.1, 8.9], "RPBE": [-0.73, 0.27, 10.6, 11.1, 11.4], "log10_prefactor": 13.4}, {"step": "Cu(hfac)(vtms)* → Cu(hfac)(vtms)(g)", "rev-vdW-DF2": [3.68, 3.68, -19.8, -13.0, -8.3], "r²SCAN+rVV10": [3.98, 3.98, -23.0, -15.7, -10.6], "optB88-vdW": [4.07, 4.07, -24.0, -16.5, -11.2], "RPBE": [1.26, 1.26, 6.0, 8.3, 9.8], "log10_prefactor": 19.3}], "Al(CH3)3*": [{"step": "Al(CH3)3* → Al(CH3)2* + CH3*", "values": "as above"}, {"step": "Al(CH3)3* → Al(CH3)3(g)", "rev-vdW-DF2": [1.25, 1.25, 5.7, 7.9, 9.4], "r²SCAN+rVV10": [1.51, 1.51, 2.9, 5.6, 7.4], "optB88-vdW": [1.26, 1.26, 5.6, 7.8, 9.3], "RPBE": [0.37, 0.37, 13.0, 13.1, 13.1], "log10_prefactor": 18.9}], "vtms*": [{"step": "vtms* → vtms(g)", "values": "as above"}, {"step": "vtms* → Si(CH3)2(CHCH2)* + CH3*", "rev-vdW-DF2": [-0.17, 1.59, -3.9, -1.0, 1.0], "r²SCAN+rVV10": [-0.08, 1.64, -4.5, -1.5, 0.6], "optB88-vdW": [-0.22, 1.62, -4.2, -1.3, 0.8], "RPBE": [-0.03, 1.78, -5.9, -2.7, -0.4], "bonds_at_the_saddle": "Si–C 2.61 Å", "log10_prefactor": 12.9}, {"step": "vtms* → Si(CH3)3* + CH2CH*", "rev-vdW-DF2": [0.68, 1.68, -4.9, -1.7, 0.5], "r²SCAN+rVV10": [0.9, 1.77, -5.8, -2.5, -0.2], "optB88-vdW": [0.61, 1.71, -5.1, -2.0, 0.3], "RPBE": [0.73, 1.75, -5.6, -2.4, -0.1], "bonds_at_the_saddle": "C–Si 2.69 Å", "log10_prefactor": 13.0}], "hfac*": [{"step": "hfac* → CF2C(O)CHC(CF3)O* + F*", "rev-vdW-DF2": [-1.87, 0.01, 12.6, 12.6, 12.6], "r²SCAN+rVV10": [-1.89, 0.0, 12.9, 12.8, 12.8], "optB88-vdW": [-1.96, 0.0, 12.7, 12.7, 12.7], "RPBE": [-2.03, 0.06, 12.0, 12.1, 12.1], "bonds_at_the_saddle": "C–F 1.57 Å", "log10_prefactor": 12.6}, {"step": "hfac* → CF3C(O)CC(CF3)O* + H*", "rev-vdW-DF2": [0.68, 1.77, -3.5, -0.4, 1.7], "r²SCAN+rVV10": [0.75, 1.81, -3.9, -0.8], "optB88-vdW": [0.67, 1.91, -4.9, -1.7, 0.6], "RPBE": [0.55, 1.67, -2.4, 0.5, 2.5], "bonds_at_the_saddle": "C–H 1.56 Å", "log10_prefactor": 15.1}], "CH3*": [{"step": "CH3* → CH2* + H*", "values": "as above"}, {"step": "CH3* → CH3(g)", "rev-vdW-DF2": [2.46, 2.46, -9.4, -5.0, -2.0], "r²SCAN+rVV10": [2.31, 2.31, -7.8, -3.7, -0.9], "optB88-vdW": [2.5, 2.5, -9.7, -5.3, -2.2], "RPBE": [2.09, 2.09, -5.4, -1.8, 0.8], "log10_prefactor": 16.6}]}, "the_precursor_alone": {"about": "One dose and purge of the precursor on the clean face at 400 °C, in rev-vdW-DF2's simulation.", "gases_given_off_less_taken_up_per_nm2": {"Cu(hfac)(vtms)(g)": -1.0, "vtms(g)": 1.0}, "left_on_each_nm2": {"F*": 6.1, "O*": 1.0, "CCCHC(C)O*": 1.0, "Al*": 0.78, "Cu*": 0.3}, "one_of_its_routes": "4/5 CuAl(s) + Cu(hfac)(vtms)(g) → 1/5 Cu9Al4(s) + vtms(g) + CCCHC(C)O* + 6 F* + O*", "steps": [{"step": "Cu(hfac)(vtms)(g) → Cu(hfac)(vtms)*", "values": "as above"}, {"step": "Cu(hfac)(vtms)* → Cu(vtms)* + hfac*, with no saddle by assumption", "values": "as above"}, {"step": "hfac* → CF2C(O)CHC(CF3)O* + F*", "values": "as above"}, {"step": "CF2C(O)CHC(CF3)O* → CF3C(O)CHC(CF)O* + F*", "note": "Its lowest proposed path had no saddle. Any further barrier is the height of a pose on that path over the lowest one.", "rev-vdW-DF2": [-1.8, 0.08, 12.2, 12.3, 12.4], "r²SCAN+rVV10": [-1.74, 0.1, 12.0, 12.1, 12.2], "optB88-vdW": [-1.96, 0.04, 12.5, 12.6, 12.6], "RPBE": [-1.72, 0.14, 11.5, 11.7, 11.9], "log10_prefactor": 13.0}, {"step": "CF3C(O)CHC(CF)O* → CF2C(O)CHC(CF)O* + F*", "rev-vdW-DF2": [-1.53, 0.24, 10.1, 10.5, 10.8], "r²SCAN+rVV10": [-1.55, 0.23, 10.2, 10.6, 10.9], "optB88-vdW": [-1.69, 0.21, 10.4, 10.7, 11.0], "RPBE": [-1.03, 0.4, 8.4, 9.2, 9.7], "bonds_at_the_saddle": "C–F 1.58 Å", "log10_prefactor": 12.6}, {"step": "CF2C(O)CHC(CF)O* → CC(O)CHC(CF2)O* + F*", "rev-vdW-DF2": [-2.48, 0.4, 8.9, 9.6, 10.2], "r²SCAN+rVV10": [-2.61, 0.4, 8.9, 9.6, 10.2], "optB88-vdW": [-2.48, 0.42, 8.6, 9.4, 10.0], "RPBE": [-2.77, 0.37, 9.2, 9.9, 10.4], "bonds_at_the_saddle": "C–F 1.72 Å", "log10_prefactor": 13.1}, {"step": "Cu(vtms)* → Cu* + vtms*", "values": "as above"}, {"step": "CC(O)CHC(CF2)O* → CC(O)CHC(CF)O* + F*", "rev-vdW-DF2": [-1.58, 0.18, 11.2, 11.5, 11.7], "r²SCAN+rVV10": [-1.69, 0.16, 11.5, 11.7, 11.9], "optB88-vdW": [-1.72, 0.12, 11.9, 12.1, 12.2], "RPBE": [-1.39, 0.28, 10.2, 10.7, 11.0], "bonds_at_the_saddle": "C–F 1.82 Å", "log10_prefactor": 13.1}, {"step": "vtms* → vtms(g)", "values": "as above"}, {"step": "CC(O)CHC(CF)O* → CC(O)CHC(C)O* + F*", "rev-vdW-DF2": [-2.13, 0.15, 12.2, 12.4, 12.6], "r²SCAN+rVV10": [-2.06, 0.29, 10.7, 11.2, 11.5], "optB88-vdW": [-2.17, 0.09, 12.8, 12.9, 13.0], "RPBE": [-2.11, 0.1, 12.8, 12.9, 13.0], "bonds_at_the_saddle": "C–F 1.93 Å", "log10_prefactor": 13.7}, {"step": "CC(O)CHC(C)O* → CCCHC(C)O* + O*", "rev-vdW-DF2": [-0.87, 0.96, 3.5, 5.2, 6.5], "r²SCAN+rVV10": [-0.66, 1.09, 2.1, 4.1, 5.5], "optB88-vdW": [-1.11, 0.77, 5.5, 6.9, 7.9], "RPBE": [-0.94, 0.9, 4.1, 5.8, 6.9], "bonds_at_the_saddle": "C–O 1.90 Å", "log10_prefactor": 13.7}, {"step": "Cu* → Cu(s)", "values": "as above"}, {"step": "9/5 CuAl(s) → 1/5 Cu9Al4(s) + Al*", "times": "4/9", "reaction_energy_eV": {"rev-vdW-DF2": 0.4, "r²SCAN+rVV10": 0.63, "optB88-vdW": 0.31, "RPBE": 0.45}}, {"step": "9/4 Cu(s) + Al* → 1/4 Cu9Al4(s)", "times": "4/9", "reaction_energy_eV": {"rev-vdW-DF2": -0.84, "r²SCAN+rVV10": -1.13, "optB88-vdW": -0.69, "RPBE": -0.91}}]}, "by_thermodynamics": {"about": "Each reactant's most favourable overall reaction by itself or with the film, whatever its rate, among the calculated solids and this network's gases, by rev-vdW-DF2's free energy at 300 °C.", "Cu(hfac)(vtms)": {"reaction": "103/5 CuAl(s) + Cu(hfac)(vtms)(g) → 12/5 Cu9Al4(s) + 2/3 Al2O3(s) + 23/12 Al4C3(s) + 2 AlF3(s) + SiC(s) + 13/4 CH4(g)", "electronic energy, and free energy at 200, 300 and 400 °C with each gas at 1 bar, in eV": {"rev-vdW-DF2": [-25.85, -26.43, -26.47, -26.54], "r²SCAN+rVV10": [-28.18, -28.76, -28.81, -28.87], "optB88-vdW": [-27.76, -28.33, -28.38, -28.45], "RPBE": [-21.01, -21.59, -21.64, -21.7]}, "agreement": "The functionals agree on the sign at 300 °C, where they differ by up to 7.17 eV, or 27% of its mean size."}, "Al(CH3)3": {"reaction": "Al(CH3)3(g) → 1/4 Al4C3(s) + 9/4 CH4(g)", "electronic energy, and free energy at 200, 300 and 400 °C with each gas at 1 bar, in eV": {"rev-vdW-DF2": [-1.58, -1.92, -1.98, -2.05], "r²SCAN+rVV10": [-1.71, -2.04, -2.11, -2.17], "optB88-vdW": [-1.54, -1.87, -1.94, -2.01], "RPBE": [-1.28, -1.62, -1.69, -1.75]}, "agreement": "The functionals agree on the sign at 300 °C, where they differ by up to 0.42 eV, or 22% of its mean size."}}, "decomposition_in_the_gas": {"method": "Single points in Gaussian bases in our DFT code, on PBE0-D3(BJ) structures, for the single steps that a search with the learned potential OrbMol-v2 found likeliest. Saddles have transition-state theory's rates, and bonds that break without one a ceiling, from rejoining at every collision. The rates are for 10 Pa of the vapour in 100 Pa of N2, and are forward ones alone, so less is lost where the products rejoin. Surfaces, chains and routes of several steps aren't counted, and can be far faster. Against 5 measured rates of silanes' and aluminium alkyls' eliminations at high pressure, the rates were off by a mean factor of 18.1 in ωB97M-V, 19.8 in PBE0-D3(BJ) and 86.0 in r²SCAN-D4. As free-energy barriers, in ωB97M-V, 8 differences between them of over 0.2 eV (0.68 on average) were 29% off, and 100% had the right sign. So ωB97M-V missed our pass mark (tenfold, with differences under 50% off and 85% right in sign). No transition metal's rate was checked, nor the slowing at low pressure. These rates aren't in the simulation.", "Cu(hfac)(vtms)": {"fastest_at_400_°C": "Cu(hfac)(vtms) → Cu(hfac) + vtms", "log10 of a ceiling on the calculated channels' forward rate per second at 200, 300 and 400 °C": {"ωB97M-V": [1.1, 4.4, 6.4], "PBE0-D3(BJ)": [-0.4, 3.1, 5.6], "r²SCAN-D4": [-4.1, 0.1, 3.0], "ωB97M(2)": [-2.0, 1.8, 4.5], "CCSD(T)": [-1.2, 2.4, 5.0]}}, "Al(CH3)3": {"fastest_at_400_°C": "Al(CH3)3 → Al(CH3)2 + CH3", "log10 of a ceiling on the calculated channels' forward rate per second at 200, 300 and 400 °C": {"ωB97M-V": [-21.6, -14.8, -9.9], "PBE0-D3(BJ)": [-18.9, -12.6, -8.1], "r²SCAN-D4": [-17.6, -11.4, -7.1], "ωB97M(2)": [-21.1, -14.3, -9.6], "CCSD(T)": [-20.3, -13.7, -9.0]}}}}, "simulated_growth": {"about": "Simulated every 25 °C. Growth is the metal's atoms a nm² in the last cycle, and counts from 0.15. It's unlimited, as in chemical vapour deposition, if it's over 30 or if a dose of the precursor by itself still deposits over a quarter as much after 200 to 1,900 s of it, on the shared steps, which lack any traps or routes that this cycle's add. That deposit may then still be changing, by tenfold or more. What one reactant deposits otherwise is named at about that share, and etching is a net loss of the metal. Such rates assume an endless supply of gas. Self-limited growth needn't be saturated, since the cycle may clear the residues that stop a reactant by itself. A window is where growth is self-limited, the metal's share of the deposit is within 9 at.% of the film's, the precursor doesn't go on depositing with its residues, and no foreign solid is named. One is named only if it's favoured at the end of every dose (in unlimited growth, of the precursor's), among the elements and the incomplete set of compounds, nearly all binary, that were calculated. The face also has to hold over one atom a nm² of each of its foreign elements, even if only in whole ligands, so a solid may be favoured within a window too. Of several, the one that gains most for each of its atoms is named, though another may be more stable. All four functionals put every checked deposition from a halide, a carbonyl or RuO4 too far uphill, by about half of its enthalpy's mean size, so a lack of growth, or etching, may be false even where they agree.", "doubt": "As the precursor lands, a ligand already lets go of much of its hold on the metal, so its binding includes that, and its first barriers aren't those of the whole molecule. Whether a search finds such a form is partly chance, and can make similar precursors' binding differ by over 2 eV. The precursor's carbon has no sink in the model's main runs, so any that stays shuts the face, and limits the growth by assumption. A lack of deposition by the precursor alone, or a window's upper end, is therefore no sign that it's stable. In the other limit, if its carbon can also become graphite with no barrier, which may be too easy, the precursor alone still stops up to 650 °C in rev-vdW-DF2. Other residues, or fragments that don't reach bare C, can still shut the face, so that is no sign of stability either. Near or below the simulated amounts of F*, DFT's layers rebuild the face or react, so their saturation is unsure, and a real face may go on reacting.", "rev-vdW-DF2": {"outcomes": {"50 to 325 °C": "no growth of CuAl, with solid Al2O3 favoured", "350 °C": "no growth of CuAl, with solid Al2O3 favoured; the co-reactant by itself, from the clean face, goes on depositing its own metal", "375 to 650 °C": "the cycles deposit an excess of the co-reactant's metal, with solid C favoured; the co-reactant by itself, from the clean face, goes on depositing its own metal"}, "°C": [100, 150, 200, 250, 300, 350, 400], "Cu in a cycle": [0, 0, 0, 0, 0, 0, 0], "Al in a cycle": [0, 0, 0, 0, 0.024, 0.36, 3.6], "Cu from the precursor alone, with no sink for its carbon": [0, 0, 0, 0, 0, 0, 0], "Cu from the precursor alone, if its residues can form solids, and its carbon graphite, with no barrier": [0, 0, 0, 0, 0, 0, 0], "atoms from Al(CH3)3 alone, in one dose after a long exposure of the clean face": [0, 0, 0, 0, 0.026, 0.36, 3.6], "still_changing_in_the_last_cycle": "300 to 325, 450 and 550 to 650 °C", "C left in broken ligands by its first dose": [6.2, 5.8, 5.7, 5.6, 5.4, 5.2, 5.1], "at_350_°C_where_the_cycles_give_no_growth": {"left_on_each_nm2": {"Al*": 8.4, "F*": 6.2, "O*": 1.1, "CCCHC(C)O*": 1.0}, "most_limiting_step": "The face is still slowly filling with C, of which the doses remove less than they bring."}}, "r²SCAN+rVV10": {"outcomes": {"50 to 250 °C": "no growth of CuAl, with solid Al2O3 favoured", "275 to 300 °C": "no growth of CuAl, with solid Al2O3 favoured; the co-reactant by itself, from the clean face, goes on depositing its own metal", "325 to 400 °C": "the cycles deposit an excess of the co-reactant's metal, with solid Al2O3 favoured; the co-reactant by itself, from the clean face, goes on depositing its own metal", "425 to 550 °C": "the cycles deposit an excess of the co-reactant's metal, with solid C favoured; the co-reactant by itself, from the clean face, goes on depositing its own metal", "575 to 650 °C": "the cycles deposit an excess of the co-reactant's metal, off the film's composition, with solid C favoured; the co-reactant by itself, from the clean face, goes on depositing its own metal"}, "°C": [100, 150, 200, 250, 300, 350, 400], "Cu in a cycle": [0, 0, 0, 0, 0, 0, 0], "Al in a cycle": [0, 0, 0.0055, 0.019, 0.77, 8.7, 69], "Cu from the precursor alone, with no sink for its carbon": [0, 0, 0, 0, 0, 0, 0], "Cu from the precursor alone, if its residues can form solids, and its carbon graphite, with no barrier": [0, 0, 0, 0, 0, 0, 0], "atoms from Al(CH3)3 alone, in one dose after a long exposure of the clean face": [0, 0, 0, 0.043, 0.8, 9.1, 72], "still_changing_in_the_last_cycle": "500 °C", "C left in broken ligands by its first dose": [6.0, 5.7, 5.7, 5.7, 5.6, 5.5, 5.3], "at_300_°C_where_the_cycles_give_no_growth": {"left_on_each_nm2": {"Al*": 8.1, "F*": 6.8, "O*": 1.2, "CCCHC(C)O*": 1.1}, "most_limiting_step": "The face is still slowly filling with C, F and O, of which the doses remove less than they bring."}}, "optB88-vdW": {"outcomes": {"50 to 325 °C": "no growth of CuAl, with solid Al2O3 favoured", "350 to 375 °C": "no growth of CuAl, with solid Al2O3 favoured; the co-reactant by itself, from the clean face, goes on depositing its own metal", "400 to 650 °C": "the cycles deposit an excess of the co-reactant's metal, with solid C favoured; the co-reactant by itself, from the clean face, goes on depositing its own metal"}, "°C": [100, 150, 200, 250, 300, 350, 400], "Cu in a cycle": [0, 0, 0, 0, 0, 0, 0], "Al in a cycle": [0, 0, 0, 0, 0.016, 0.28, 2.8], "Cu from the precursor alone, with no sink for its carbon": [0, 0, 0, 0, 0, 0, 0], "Cu from the precursor alone, if its residues can form solids, and its carbon graphite, with no barrier": [0, 0, 0, 0, 0, 0, 0.014], "atoms from Al(CH3)3 alone, in one dose after a long exposure of the clean face": [0, 0, 0, 0, 0, 0.28, 2.8], "still_changing_in_the_last_cycle": "300 to 325, 450 to 475 and 600 to 650 °C", "C left in broken ligands by its first dose": [6.3, 5.8, 5.5, 5.2, 5.1, 5.1, 5.0], "at_375_°C_where_the_cycles_give_no_growth": {"left_on_each_nm2": {"Al*": 11, "F*": 6.0, "O*": 1.3, "CCCHC(C)O*": 0.68}, "most_limiting_step": "The face is still slowly filling with C, of which the doses remove less than they bring."}}, "RPBE": {"outcomes": {"50 to 275 °C": "no growth of CuAl, with solid Al2O3 favoured", "300 °C": "no growth of CuAl, with solid Al2O3 favoured; the co-reactant by itself, from the clean face, goes on depositing its own metal", "325 to 375 °C": "the cycles deposit an excess of the co-reactant's metal, with solid Al2O3 favoured; the co-reactant by itself, from the clean face, goes on depositing its own metal", "400 to 650 °C": "the cycles deposit an excess of the co-reactant's metal, with solid C favoured; the co-reactant by itself, from the clean face, goes on depositing its own metal"}, "°C": [100, 150, 200, 250, 300, 350, 400], "Cu in a cycle": [0, 0, 0, 0, 0, 0, 0], "Al in a cycle": [0, 0, 0, 0.012, 0.28, 3.4, 28], "Cu from the precursor alone, with no sink for its carbon": [0, 0, 0, 0, 0, 0, 0], "Cu from the precursor alone, if its residues can form solids, and its carbon graphite, with no barrier": [0, 0, 0, 0, 0, 0, 0], "atoms from Al(CH3)3 alone, in one dose after a long exposure of the clean face": [0, 0, 0, 0.014, 0.28, 3.4, 28], "still_changing_in_the_last_cycle": "275 and 500 to 650 °C", "C left in broken ligands by its first dose": [3.8, 3.7, 3.7, 3.6, 3.6, 3.5, 3.4], "at_300_°C_where_the_cycles_give_no_growth": {"left_on_each_nm2": {"Al*": 6.4, "F*": 4.8, "O*": 0.86, "CCCHC(C)O*": 0.72}, "most_limiting_step": "The face is still slowly filling with C, F and O, of which the doses remove less than they bring."}}, "rev-vdW-DF2, if every adsorbate crowds every other": {"50 to 300 °C": "no growth of CuAl, with solid Al2O3 favoured", "325 to 600 °C": "no growth of CuAl, with solid Al2O3 favoured; the co-reactant by itself, from the clean face, goes on depositing its own metal", "625 to 650 °C": "no growth of CuAl, with solid C favoured; the co-reactant by itself, from the clean face, goes on depositing its own metal"}}, "one_simulated_cycle": {"about": "Cycle 100 of rev-vdW-DF2's simulation at 400 °C, on each nm². Only the largest amounts are given.", "doses": [{"dose": "Cu(hfac)(vtms)", "gases_given_off_less_taken_up": {}, "left_after_its_purge": {"Al*": 8.4, "F*": 5.4, "O*": 1.8, "CCCCC*": 1.0}, "change_in_solids": {}}, {"dose": "Al(CH3)3", "gases_given_off_less_taken_up": {"CH3(g)": 11, "Al(CH3)3(g)": -3.6}, "left_after_its_purge": {"Al*": 8.4, "F*": 5.4, "O*": 1.8, "CCCCC*": 1.0}, "change_in_solids": {"Al(s)": 3.6}}]}, "simulated_window_up_to_400_°C": {"rev-vdW-DF2": "none", "r²SCAN+rVV10": "none", "optB88-vdW": "none", "RPBE": "none", "agreement": "No functional has one.", "rev-vdW-DF2, if every adsorbate crowds every other": "none"}}